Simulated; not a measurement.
{"formula": "Cd2ZnSe2S", "space_group": "Cmc2_1", "property": "relaxed structure and formation energy", "method": {"name": "r²SCAN+rVV10", "program": "dft", "known_error": "On compounds with a large volume per atom in our tests, it missed measured formation enthalpies by 0.06 eV per atom and volumes by 1.7% on average. Its competing phases and elements may have used any of our builds. Put on one zero, their energies agreed within 0.13 meV per atom in nine of ten, but about one magnetic run in fifty ended in another state."}, "notes": ["A learned potential took the relaxation's first steps, and DFT finished it. No distortion of lower symmetry was looked for, except any that an order of spins or orbitals brings, so the crystal may be unstable against one.", "The hull is built from a list of measured and predicted phases of these elements, in the same method. Most of those were relaxed by a learned potential and then loosely by DFT, which in a few left the potential's cell as it was.", "Our list of phases has no other structure of this formula, so none was compared.", "The gap in r²SCAN+rVV10 is typically 20 to 30% too narrow, by our tests."], "structure": {"cell": {"a": 12.505, "b": 7.166, "c": 6.708}, "sites": [["Cd", "8b", 0.1588, 0.1754, 0], ["Zn", "4a", 0, 0.3515, 0.4833], ["Se", "8b", 0.1557, 0.1793, 0.6059], ["S", "4a", 0, 0.3563, 0.1348]], "relaxed_in": "r²SCAN+rVV10", "before_relaxation": {"source": "a calculated one from the Alexandria database", "space_group": "Cmc2_1", "cell": {"a": 12.675, "b": 7.276, "c": 6.816}, "sites": [["Cd", "8b", 0.159, 0.1752, 0], ["Zn", "4a", 0, 0.3519, 0.4835], ["Se", "8b", 0.1558, 0.1789, 0.6068], ["S", "4a", 0, 0.356, 0.1349]]}}, "values": {"formation_energy_eV_per_atom": -0.787, "energy_above_hull_meV_per_atom": 22, "cohesive_energy_eV_per_atom": 2.92, "band_gap_eV": 1.47, "gap_is_direct": true, "least_direct_gap_eV": 1.47, "density_g_per_cm3": 5.31, "volume_Å3_per_atom": 25.04, "magnetic_order": "none", "dimensions_of_bonding": 3, "is_polar": true, "nearest_neighbours_Å": {"Zn–S": 2.33, "Zn–Se": 2.45, "Cd–S": 2.54}, "neighbours": {"Cd": "1 S at 2.54 Å and 3 Se at 2.64 Å [CdSSe₃ tetrahedron, angles 106 to 113°]", "Zn": "2 S at 2.33 and 2.34 Å and 2 Se at 2.45 Å [ZnS₂Se₂ tetrahedron, angles 105 to 115°]", "Se": "1 Zn at 2.45 Å and 3 Cd at 2.64 Å", "S": "2 Zn at 2.33 and 2.34 Å and 2 Cd at 2.54 Å"}, "shortest_distances_of_other_pairs_Å": {"Cd–Zn": 3.93, "Zn–Zn": 3.97, "Cd–Cd": 3.97}, "lowest_mixture_of_other_formulas": [{"formula": "CdSe", "space_group": "P6_3mc", "share_of_atoms": 0.667, "formation_energy_eV_per_atom": -0.726, "structure_is_from": "the Materials Project"}, {"formula": "ZnS", "space_group": "F-43m", "share_of_atoms": 0.333, "formation_energy_eV_per_atom": -0.973, "structure_is_from": "the Materials Project"}], "energy_above_that_mixture_meV_per_atom": 22}, "notes_on_the_results": {"notes": ["Through its 3 Se and 1 S, Cd shares corners with 7 Cd (Cd–S/Se–Cd 103 to 107°) and 5 Zn. Through its 2 Se and 2 S, Zn shares corners with 10 Cd and 2 Zn (Zn–S–Zn 117°).", "The formation energy is relative to hcp Cd, hcp Zn, trigonal Se and orthorhombic S₈.", "No moments survive from a start with parallel spins.", "The band gap is direct, at Γ."]}, "run_times": {"relaxation_and_ground_state": ["The learned potential PET-MAD, first guess at the structure, which DFT may not use (12 atoms): 14 s on 4 vCPUs (AMD EPYC).", "r²SCAN+rVV10 single point, 2 runs (12 atoms): 23 s (36 k-points, spin-polarised) and 27 s (128 k-points) on 4 vCPUs (AMD EPYC).", "r²SCAN+rVV10 relaxation (12 atoms, 36 k-points, 5 steps): 22 s on 4 vCPUs (AMD EPYC).", "r²SCAN+rVV10 single point with band energies (12 atoms, 36 k-points, bands at 57 k-points): 13 s on 16 vCPUs (AMD EPYC).", "r²SCAN+rVV10 single point with band energies, 2 runs (12 atoms, 36 k-points): 11 s (bands at 8 k-points) and 12 s (bands at 4 k-points) on 4 vCPUs (AMD EPYC).", "Together these used 11 vCPU-minutes."]}}